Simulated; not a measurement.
{"formula": "Mg2Si", "space_group": "Fm-3m", "property": "Seebeck coefficient against doping and temperature", "of": {"carriers": "electrons"}, "method": {"name": "Boltzmann equation at a constant relaxation time, on HSE06's bands with spin–orbit coupling, as our own script fitted them to its levels and r²SCAN's", "program": "The DFT code and BoltzTraP2 26.3.1", "known_error": "In our tests on 16 doped crystals with gaps under 1 eV in r²SCAN, it missed 66 measured coefficients by 20 μV/K in the median, and nine in ten by under 70."}, "notes": ["BoltzTraP2 interpolated the bands from 242 k-points that symmetry leaves distinct, and misses further points near the edges by about 2 meV.", "The undoped values hang on the gap, and the coefficient above all on the assumption that electrons and holes have the same relaxation time. At 300 K they hold only for a perfect crystal, since a real one's defects can outnumber so few carriers. At 300 K the coefficient can be tens of μV/K off, since the sums count no state over 18 kT from the Fermi level.", "Each mass is that of one parabolic band with as many electrons and the same conductivity or Seebeck coefficient. Those are of the electrons alone, and count the undoped crystal's own among them.", "While one sign of carrier conducts, the coefficient depends on how the relaxation time changes with energy, and not on its length. The second set of values has scattering in proportion to the density of states, which in doped crystals missed measurements by more, nearly always falling short, and sometimes had the wrong sign.", "Doping only moves the Fermi level in the static crystal's bands, which is crude at 10²¹ per cm³. Phonon drag and polarons are left out, and whether the crystal can be so doped or so heated isn't calculated."], "caution": "The crystal's structure or ground state is in some doubt; see the notes after the results.", "values": {"net_doping_per_cm3": [1e+18, 1e+19, 1e+20, 1e+21], "seebeck_coefficient_microvolt_per_K": {"300 K": [-427, -236, -93, -41], "600 K": [-438, -343, -174, -77], "900 K": [-82, -315, -237, -109]}, "seebeck_coefficient_with_scattering_by_density_of_states_microvolt_per_K": {"300 K": [-365, -178, -46, -19], "600 K": [-431, -268, -103, -38], "900 K": [-243, -291, -152, -58]}, "conductivity_over_relaxation_time_1e18_per_ohm_m_s": {"300 K": [0.1, 1.0, 8.9, 84], "600 K": [0.11, 0.92, 8.7, 85], "900 K": [0.65, 1.1, 8.6, 85]}, "undoped_seebeck_coefficient_microvolt_per_K": {"300 K": -132, "600 K": -41, "900 K": -29}, "undoped_seebeck_coefficient_with_scattering_by_density_of_states_microvolt_per_K": {"300 K": -706, "600 K": -345, "900 K": -219}, "undoped_conductivity_over_relaxation_time_1e18_per_ohm_m_s": {"300 K": 9e-05, "600 K": 0.056, "900 K": 0.63}, "undoped_carriers_of_each_sign_per_cm3": {"300 K": 520000000000000.0, "600 K": 3.4e+17, "900 K": 4e+18}, "fermi_level_above_the_conduction_band_bottom_eV": {"300 K": [-0.06, 0.0, 0.11, 0.4], "600 K": [-0.18, -0.06, 0.09, 0.39], "900 K": [-0.22, -0.15, 0.05, 0.37]}, "conductivity_mass_in_electron_masses": {"300 K": [0.28, 0.28, 0.32, 0.33], "600 K": [0.31, 0.31, 0.32, 0.33], "900 K": [0.32, 0.32, 0.33, 0.33]}, "seebeck_mass_in_electron_masses": {"300 K": [0.6, 0.61, 0.71, 1.4], "600 K": [0.72, 0.73, 0.82, 1.3], "900 K": [0.87, 0.88, 0.95, 1.3]}, "highest_power_factor_over_relaxation_time_1e10_W_per_m_K2_s": {"300 K": 14, "600 K": 51, "900 K": 100}, "doping_at_that_power_factor_per_cm3": {"300 K": 1e+21, "600 K": 1e+21, "900 K": 1e+21}, "seebeck_coefficient_at_that_power_factor_microvolt_per_K": {"300 K": -41, "600 K": -77, "900 K": -109}, "with_a_coefficient_of_at_least_100_microvolt_per_K": {"highest_power_factor_over_relaxation_time_1e10_W_per_m_K2_s": {"300 K": 7.7, "600 K": 41}, "doping_at_that_power_factor_per_cm3": {"300 K": 8e+19, "600 K": 5e+20}, "seebeck_coefficient_at_that_power_factor_microvolt_per_K": {"300 K": -101, "600 K": -101}}, "gap_of_these_bands_eV": 0.55}, "structure": {"cell": {"a": 6.338}, "sites": [["Mg", "8c", 0.25, 0.25, 0.25], ["Si", "4a", 0, 0, 0]], "relaxed_in": "r²SCAN", "starting_structure": "a measured one from the Crystallography Open Database"}, "ground_state": {"method": "r²SCAN", "program": "dft", "energy_above_hull_meV_per_atom": 0, "magnetic_order": "none"}, "notes_on_the_results": {"notes": ["The bands are r²SCAN's, corrected by a fit to HSE06's own levels at 58 k-points. Near the edges the fit misses a point that is left out of it by about 1 meV, on average.", "The bands have a gap of 0.55 eV, against a gap of 0.43 eV in r²SCAN with spin–orbit coupling.", "Within 0.3 eV of their bottom, the conduction bands have minima at X (3 valleys). Valleys with a barrier of under 15 meV between them count as one.", "The undoped crystal's own electrons and holes change the coefficient by 10 μV/K or more up to 10¹⁸ per cm³ at 600 K and up to 10¹⁹ at 900 K, and the second set's often at heavier doping and lower temperature too. Those values hang on the gap, and on giving electrons and holes the same relaxation time.", "The highest power factor is sought among the dopings of 10¹⁷ to 10²¹ per cm³ that give the coefficient the carriers' own sign, and leave the Fermi level within 0.5 eV of the gap. At 300, 600 and 900 K it is still rising at one of those limits. At 300 and 600 K its coefficient is under 100 μV/K in size, so the carriers' own conduction of heat would leave a poor thermoelectric.", "The remaining notes are on the crystal's structure and ground state.", "In r²SCAN, a gap as narrow as this crystal's is often half the real one, or less."]}, "run_times": {"this_property": ["r²SCAN+SOC single point with band energies, 6 runs (3 atoms, 7×7×7 k-mesh): from 4 s (bands at 6 k-points) to 17 s (bands at 109 k-points) on 4 vCPUs, summing to 68 s.", "Gaussian-process model of a hybrid's correction to the bands, 3 runs: 1 to 2 s each on 4 vCPUs (AMD EPYC), summing to 5 s.", "HSE06+SOC single point with band energies, 2 runs (3 atoms, 5×5×5 k-mesh, light settings): 66 s (bands at 20 k-points) and 93 s (bands at 28 k-points) on 16 vCPUs (AMD EPYC).", "BoltzTraP2, band interpolation and Boltzmann transport (3 atoms, 5 bands, 242 irreducible k-points): 19 s on 4 vCPUs (AMD EPYC).", "BoltzTraP2, band interpolation and search for valleys (3 atoms, 5 bands, 242 irreducible k-points): 27 s on 4 vCPUs (AMD EPYC).", "Together these used 50 vCPU-minutes."]}}